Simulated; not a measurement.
{"formula": "KGdMgTe3", "space_group": "Cmcm", "property": "magnetic ground state among collinear orders", "method": {"name": "r²SCAN+rVV10", "program": "dft", "known_error": "On compounds whose moments are Gd's in our tests, it told rightly whether a magnet has a net moment or is an antiferromagnet in 74 of 88, and gave a net moment to 14 of the 68 antiferromagnets. Its competing phases and elements may have used any of our builds. Put on one zero, their energies agreed within 0.13 meV per atom in nine of ten, but about one magnetic run in fifty ended in another state."}, "notes": ["The moments are spins alone, and a site's is that within a sphere whose radius is about 0.4 of its atom's shortest bond.", "The values with spin–orbit coupling rest on a further run, with no atom moved and the spins started along c. All the others leave it out.", "The gap in r²SCAN+rVV10 is typically 20 to 30% too narrow, by our tests.", "With spin–orbit coupling a gap in r²SCAN+rVV10 is usually too narrow, so it needn't be nearer the real one than the gap without."], "caution": "Some of these results are doubtful; see the notes after them.", "structure": {"cell": {"a": 4.499, "b": 15.439, "c": 11.845}, "sites": [["K", "4c", 0, 0.2495, 0.25], ["Gd", "4a", 0, 0, 0], ["Mg", "4c", 0, 0.5346, 0.25], ["Te", "4c", 0, 0.9264, 0.25], ["Te", "8f", 0, 0.3668, 0.5571]], "relaxed_in": "r²SCAN+rVV10", "starting_structure": "a calculated one from the Open Quantum Materials Database"}, "values": {"magnetic_order": "antiferromagnetic", "kind_of_order_is_decided_in_this_method": true, "net_moment_μB_per_formula_unit": 0.0, "site_moments_μB": {"Gd": [7.03, -7.03]}, "with_spin_orbit": {"sizes_of_spin_moments_μB": {"Gd": 7.0}}, "without_it_on_the_same_k_points": {"sizes_of_spin_moments_μB": {"Gd": 7.03}}, "list_of_orders": [{"order": "the ground state's order (spins opposed in all of the Gd–Gd pairs at 4.50 Å, all at 5.92 Å and half at 8.04 Å)", "energy_meV_per_magnetic_atom": -2.2}, {"order": "spins opposed in all of the Gd–Gd pairs at 4.50 Å, half at 5.92 Å and half at 8.04 Å", "energy_meV_per_magnetic_atom": -1.5}, {"order": "spins opposed in none of the Gd–Gd pairs at 4.50 Å, all at 5.92 Å and all at 8.04 Å", "energy_meV_per_magnetic_atom": -1.2}, {"order": "spins opposed in none of the Gd–Gd pairs at 4.50 Å, all at 5.92 Å and none at 8.04 Å", "energy_meV_per_magnetic_atom": -1.1}, {"order": "parallel spins", "energy_meV_per_magnetic_atom": 0}]}, "ground_state": {"method": "r²SCAN+rVV10", "program": "dft", "energy_above_hull_meV_per_atom": 30}, "notes_on_the_results": {"notes": ["By their coarse meshes of k-points, the list's energies can be several meV off.", "Spins are opposed in all of the Gd–Gd pairs at 4.50 Å and in all at 5.92 Å. The spins form alternating (112) layers, 3.5 Å apart.", "This is the lowest state found from nine collinear starts. The list's distances and energies, per Gd, are from rougher runs with fewer k-points, on the structure relaxed from parallel spins. With the full k-points, and relaxed only where that promised a gain, this state lies 1.7 meV per Gd below parallel spins. Relaxing this order promised next to no gain, so its structure is the one to which the parallel start relaxed. The list leaves out further states, from −1.0 up.", "The ground state's band edges weren't searched for again with spin–orbit coupling, so its gap with that may be too wide."]}}